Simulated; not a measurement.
{"formula": "ScAl3C3", "space_group": "P6_3/mmc", "property": "point defect", "of": {"defect": "Mg on Sc's site"}, "method": {"name": "r²SCAN supercell at one k-point, searched from several starting structures in PBEsol, corrected for its size, and set against HSE06's band edges", "program": "VASP 6.6.1, with our DFT code for the band edges and the permittivity, and pydefect 0.10.1 for the correction", "known_error": "Twenty-four acceptors' levels were 0.26 eV from measured ones on average, and mostly too deep; formation energies were 0.5 eV off for Schottky and Frenkel pairs, nearly all in halides, and a like calculation of neutral oxygen vacancies was 0.8 eV off."}, "notes": ["Only the nearest neighbours are listed, so longer bonds may be left out.", "The remaining notes are on the crystal's structure and ground state.", "In an intermetallic compound, boride, carbide or silicide of a transition metal, the gap in r²SCAN can be too wide as well as too narrow."], "values": {"host_band_gap_eV": 0.74, "stable_charges": [0, -1], "transition_levels": [{"charges": "0/-1", "above_valence_band_eV": 0.0, "below_conduction_band_eV": 0.74, "kind": "shallow acceptor"}], "formation_energy_with_fermi_level_at_valence_band_top_eV": {"0": 0.47, "-1": 0.47}, "formation_energy_with_fermi_level_in_mid_gap_eV": 0.1, "growth_for_these_energies": {"favours_the_defect": "most", "chemical_potentials_from_elements_at_0_K_eV": {"Mg": -0.18, "Sc": -2.28}, "in_equilibrium_with": ["elemental C", "solid Al₄C₃ from the Materials Project", "solid MgAl₂C₂ from the Materials Project"]}}, "structure": {"cell": {"a": 3.346, "c": 16.722}, "sites": [["Sc", "2a", 0, 0, 0], ["Al", "2c", "1/3", "2/3", 0.25], ["Al", "4f", "1/3", "2/3", 0.6295], ["C", "2d", "1/3", "2/3", 0.75], ["C", "4f", "1/3", "2/3", 0.0869]], "relaxed_in": "r²SCAN", "starting_structure": "a measured one from the Crystallography Open Database"}, "ground_state": {"method": "r²SCAN", "program": "our DFT code", "energy_above_hull_meV_per_atom": 0, "magnetic_order": "none"}, "notes_on_the_results": {"notes": ["Charges from +1 to −1 were calculated, in a supercell of 126 atoms whose images lie 10.0 Å apart. There, at one mean-value k-point, away from Γ, VASP relaxed six defect structures with PBEsol, and then, with r²SCAN, the best at each charge that the defect held. A relaxation stops, often at its first step in the second functional, once it is predicted to gain under 4 meV more in the first or 8 meV in the second, and that gain is counted. One that runs out of steps may have up to 50 meV left. The size correction (after Kumagai and Oba) uses a static permittivity of 22 to over 200 by axis.", "Aligned by the mean electrostatic potential, HSE06's valence-band top lies 0.35 eV below r²SCAN's, and its conduction-band bottom 0.10 eV above r²SCAN's, whose gap is 0.29 eV with the supercell's settings. Unless it is said below, a deep level stays put while those edges move, so its depth changes by that edge's shift.", "The level (0/−1) is shallow: no deeper state of its hole was found by a search that began in PBEsol, and a hydrogen-like model with a calculated band mass of 0.34 free-electron masses binds it by under 0.01 eV.", "At a charge of −1, it has 6 C at 2.49 Å and 6 Al at 2.87 Å, where Sc had 6 C at 2.42 Å and 6 Al at 2.90 Å.", "With the Fermi level less than 0.27 eV below the conduction-band bottom its energy is below zero, so it would form until it had pushed the Fermi level back."]}, "run_times": {"this_property": ["Our DFT code, r²SCAN single point (14 atoms, 98 k-points): 6 s on 4 vCPUs (AMD EPYC).", "Our DFT code, HSE06 single point (14 atoms, 128 k-points): 22 s on 16 vCPUs (AMD EPYC).", "Our DFT code, r²SCAN single point with band energies (14 atoms, 162 k-points, bands at 4 k-points): 6 s on 4 vCPUs (AMD EPYC).", "Our DFT code, r²SCAN DFPT Γ-point phonons, permittivity and Born charges with their ground state (14 atoms, 128 k-points, 363-point k-mesh for the density and further k-points of its own for the field's response): 25 s on 16 vCPUs (AMD EPYC).", "Our DFT code, r²SCAN DFPT Γ-point phonons with their ground state (14 atoms, 507 k-points): 32 s on 16 vCPUs (AMD EPYC).", "pydefect, finite-size charge corrections, 6 runs: 2 to 5 s each on 4 vCPUs (AMD EPYC), summing to 24 s.", "Its runs, timed or not, include those on the perfect crystal, and any on an element, but not those behind its hull of competing phases."]}}